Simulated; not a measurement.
{"formula": "NH4V3O8", "space_group": "P2_1/m", "property": "electric field gradients and quadrupole couplings", "method": {"name": "r²SCAN+rVV10", "program": "dft", "known_error": "In our tests on 74 crystals, 83 quadrupole couplings of various elements lay typically 10% from the measured ones, and within 25% four times in five, though small ones can be far off."}, "notes": ["The gradients are for atoms at rest. Vzz is the tensor's principal value of largest size. A coupling is the size of eQVzz/h, for the isotope's tabulated quadrupole moment Q (Stone, IAEA, INDC(NDS)-0833, 2021). A site's number counts its element's sites in the structure's order.", "Our tests had no ²H, and no ¹⁴N in a molecule. Where water or a CH₃, NH₃ or NH₄ group turns, a measured coupling is an average, and can be far smaller.", "The remaining notes are on the crystal's structure and ground state.", "In our tests on thirteen oxides of pentavalent V, the gap in r²SCAN was from 13% narrower than the measured one to 30% wider, and more often wider."], "caution": "Some of these results are doubtful; see the notes after them.", "values": {"sites": {"N": {"Vzz_1e21_V_per_m2": -0.77, "asymmetry": 0.68, "isotope": "14N", "quadrupole_coupling_size_MHz": 0.38, "highest_NQR_line_MHz": 0.35}, "H1": {"Vzz_1e21_V_per_m2": 2.69, "asymmetry": 0.01, "isotope": "2H", "quadrupole_coupling_size_MHz": 0.186, "highest_NQR_line_MHz": 0.14}, "H2": {"Vzz_1e21_V_per_m2": 3.24, "asymmetry": 0.01, "isotope": "2H", "quadrupole_coupling_size_MHz": 0.224, "highest_NQR_line_MHz": 0.168}, "H3": {"Vzz_1e21_V_per_m2": 3.05, "asymmetry": 0.01, "isotope": "2H", "quadrupole_coupling_size_MHz": 0.211, "highest_NQR_line_MHz": 0.159}, "V1": {"Vzz_1e21_V_per_m2": 1.73, "asymmetry": 0.01, "Vzz_axis": "at 44° to its shortest bond (to O)", "isotope": "51V", "quadrupole_coupling_size_MHz": 2.18, "highest_NQR_line_MHz": 0.467}, "V2": {"Vzz_1e21_V_per_m2": -2.16, "asymmetry": 0.54, "Vzz_axis": "at 73° to its shortest bond (to O)", "isotope": "51V", "quadrupole_coupling_size_MHz": 2.71, "highest_NQR_line_MHz": 0.563}, "O1": {"Vzz_1e21_V_per_m2": 3.62, "asymmetry": 0.39, "isotope": "17O", "quadrupole_coupling_size_MHz": 2.24, "highest_NQR_line_MHz": 0.654}, "O2": {"Vzz_1e21_V_per_m2": -3.62, "asymmetry": 0.31, "isotope": "17O", "quadrupole_coupling_size_MHz": 2.24, "highest_NQR_line_MHz": 0.66}, "O3": {"Vzz_1e21_V_per_m2": 2.83, "asymmetry": 0.91, "isotope": "17O", "quadrupole_coupling_size_MHz": 1.75, "highest_NQR_line_MHz": 0.469}, "O4": {"Vzz_1e21_V_per_m2": -4.28, "asymmetry": 0.68, "isotope": "17O", "quadrupole_coupling_size_MHz": 2.65, "highest_NQR_line_MHz": 0.739}, "O5": {"Vzz_1e21_V_per_m2": 1.45, "asymmetry": 0.89, "isotope": "17O", "quadrupole_coupling_size_MHz": 0.895, "highest_NQR_line_MHz": 0.241}}}, "structure": {"cell": {"a": 4.939, "b": 8.388, "c": 7.86, "beta": 98.58}, "sites": [["N", "2e", 0.0881, 0.25, 0.4219], ["H", "2e", 0.167, 0.25, 0.5514], ["H", "2e", 0.2516, 0.25, 0.3561], ["H", "4f", 0.0332, 0.6522, 0.6105], ["V", "2e", 0.0671, 0.25, 0.9258], ["V", "4f", 0.4498, 0.5536, 0.1838], ["O", "2e", 0.3985, 0.25, 0.7455], ["O", "2e", 0.8722, 0.25, 0.0695], ["O", "4f", 0.1256, 0.5993, 0.2302], ["O", "4f", 0.3156, 0.0882, 0.9963], ["O", "4f", 0.4105, 0.5649, 0.6702]], "relaxed_in": "r²SCAN+rVV10", "starting_structure": "a measured one from the Crystallography Open Database"}, "ground_state": {"method": "r²SCAN+rVV10", "program": "dft", "energy_above_hull_meV_per_atom": 24, "magnetic_order": "none"}, "notes_on_the_results": {"notes": ["By Löwdin's projections, V1's d orbitals hold 3.21 electrons, and dxy + dx²−y² − (dxz + dyz)/2 − dz² is −0.04, with z along the axis of Vzz; V2's d orbitals hold 3.24 electrons, and dxy + dx²−y² − (dxz + dyz)/2 − dz² is +0.02, with z along the axis of Vzz. These counts move charge from anions to cations, so they compare only between sites with like neighbours, and to about 0.03 electron. A positive imbalance makes Vzz more positive, but uneven p orbitals, which aren't counted, often outweigh it.", "Where the asymmetry is near 1, Vzz's sign and axis say little."]}, "run_times": {"this_property": ["r²SCAN+rVV10 single point with electric field gradients (32 atoms, 144 k-points): 24 s on 16 vCPUs (AMD EPYC).", "r²SCAN+rVV10 single point (32 atoms, 144 k-points): 26 s on 16 vCPUs (AMD EPYC).", "Together these used 13 vCPU-minutes."]}}